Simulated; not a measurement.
{"formula": "NiAuSn4", "space_group": "P4/mmm", "property": "relaxed structure and formation energy", "method": {"name": "r²SCAN", "program": "dft", "known_error": "On alloys and other crystals with few anions or none in our tests, it missed measured formation enthalpies by 0.05 eV per atom and volumes by 1.5% on average. Its competing phases and elements may have used any of our builds. Put on one zero, their energies agreed within 0.13 meV per atom in nine of ten, but about one magnetic run in fifty ended in another state."}, "notes": ["A learned potential took the relaxation's first steps, and DFT finished it. No distortion of lower symmetry was looked for, except any that an order of spins or orbitals brings, so the crystal may be unstable against one.", "The values with spin–orbit coupling rest on a further run, with no atom moved. All the others leave it out.", "The hull is built from a list of measured and predicted phases of these elements, in the same method. Most of those were relaxed by a learned potential and then loosely by DFT, which in a few left the potential's cell as it was.", "In our tests the cohesive energies of 22 transition metals missed by 0.4 eV per atom on average, and a compound carries its elements' errors in proportion.", "The states at the Fermi level are averaged over about 0.1 eV.", "The formation energy is relative to ferromagnetic fcc Ni, fcc Au and grey Sn.", "Our list of phases has no other structure of this formula, so none was compared.", "r²SCAN puts grey tin, the reference for Sn, about 0.1 eV per atom too far below white tin, the metal (against the real difference in Mehl et al., arXiv:2010.07168). So a metal's formation energy can be about 0.1 eV too high for each Sn atom, as our fit to measured intermetallics also finds, with a wide scatter. That changes its energy above the hull only where elemental Sn is a competing phase."], "values": {"formation_energy_eV_per_atom": -0.058, "energy_above_hull_meV_per_atom": 73, "cohesive_energy_eV_per_atom": 3.58, "band_gap_eV": 0.0, "states_at_fermi_level_per_eV_per_atom": 0.44, "unenhanced_sommerfeld_coefficient_mJ_per_K2_per_mol_of_atoms": 1.04, "density_g_per_cm3": 8.88, "volume_Å3_per_atom": 22.76, "magnetic_order": "none", "formation_energy_with_spin_orbit_eV_per_atom": -0.06, "band_gap_with_spin_orbit_eV": 0.0, "states_at_fermi_level_with_spin_orbit_per_eV_per_atom": 0.44, "dimensions_of_bonding": 3, "is_polar": false, "nearest_neighbours_Å": {"Ni–Sn": 2.74, "Au–Sn": 2.88}, "neighbours": {"Ni": "8 Sn at 2.74 Å [cube]", "Au": "8 Sn at 2.88 Å [cube]", "Sn": "2 Ni at 2.74 Å, 2 Au at 2.88 Å and 5 Sn (1 at 3.09 and 4 at 3.20 Å)"}, "lowest_mixture_of_other_formulas": [{"formula": "NiAuSn2", "space_group": "P-3m1", "share_of_atoms": 0.667, "formation_energy_eV_per_atom": -0.196, "structure_is_from": "the Materials Project"}, {"formula": "Sn", "share_of_atoms": 0.333}], "energy_above_that_mixture_meV_per_atom": 73}, "structure": {"cell": {"a": 4.529, "c": 6.656}, "sites": [["Ni", "1a", 0, 0, 0], ["Au", "1d", 0.5, 0.5, 0.5], ["Sn", "4i", 0, 0.5, 0.232]], "relaxed_in": "r²SCAN", "before_relaxation": {"source": "a calculated one from the Alexandria database", "space_group": "P4/mmm", "cell": {"a": 4.587, "c": 6.72}, "sites": [["Ni", "1a", 0, 0, 0], ["Au", "1d", 0.5, 0.5, 0.5], ["Sn", "4i", 0, 0.5, 0.2321]]}}, "notes_on_the_results": {"notes": ["No lower state came from starting with parallel or opposed spins."]}, "run_times": {"relaxation_and_ground_state": ["The learned potential PET-OMat, first guess at the structure, which DFT may not use (6 atoms): 9 s on 4 vCPUs (AMD EPYC).", "r²SCAN single point, 10 runs: from 6 s (6 atoms, 256 k-points, light settings) to 27 s (12 atoms, 128 k-points, spin-polarised, light settings) on 4 vCPUs, summing to 2.2 min.", "r²SCAN relaxation (6 atoms, 256 k-points, 5 steps): 19 s on 4 vCPUs (AMD EPYC).", "r²SCAN single point with band energies (6 atoms, 288 k-points, bands at 157 k-points): 10 s on 4 vCPUs (AMD EPYC).", "r²SCAN single point with density of states (6 atoms, 245 k-points, 1,960-point k-mesh for the density of states): 11 s on 4 vCPUs (AMD EPYC).", "r²SCAN+SOC single point with density of states (6 atoms, 245 k-points, 1,960-point k-mesh for the density of states): 66 s on 16 vCPUs (Intel Xeon).", "Together these used 30 vCPU-minutes."]}}